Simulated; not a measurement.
{"formula": "Co2Ni3Pt2", "space_group": "C2/m", "property": "magnetic ground state among collinear orders", "method": {"name": "r²SCAN", "program": "dft", "known_error": "On metals of V to Ni other than oxides and halides in our tests, it told rightly whether a magnet has a net moment or is an antiferromagnet in 82 of 96, made strong magnets' net moments 14% too large on average, and gave moments to 13 of 22 that have no magnetic order. Its competing phases and elements may have used any of our builds. Put on one zero, their energies agreed within 0.13 meV per atom in nine of ten, but about one magnetic run in fifty ended in another state."}, "notes": ["The moments are spins alone, and a site's is that within a sphere whose radius is about 0.4 of its atom's shortest bond.", "A label such as Ni1 counts that element's sites, in the structure's order.", "The values with spin–orbit coupling rest on a further run, with no atom moved and the spins started along c. All the others leave it out.", "Moments that are too large can reverse the polarisation's sign, as they do in iron.", "r²SCAN puts the magnetic metals Cr, Fe and Co too low in energy beside many of their compounds, so one that has been made can seem unstable, most of all where that element is among its competing phases.", "In our tests r²SCAN made most magnetic metals' net moments too large, a few by over half. A weak moment can be several times too large, and even a large one may not be real."], "caution": "Some of these results are doubtful; see the notes after them.", "values": {"magnetic_order": "ferromagnetic", "kind_of_order_is_decided_in_this_method": true, "net_moment_μB_per_formula_unit": 6.97, "magnetisation_T": 0.95, "site_moments_μB": {"Co": 2.1, "Ni1": 0.83, "Ni2": 0.85, "Pt": 0.37}, "spin_polarisation_at_fermi_level_percent": -63, "with_spin_orbit": {"sizes_of_spin_moments_μB": {"Co": 2.09, "Ni": 0.83, "Pt": 0.37}, "net_spin_moment_μB_per_formula_unit": 6.92}, "without_it_on_the_same_k_points": {"sizes_of_spin_moments_μB": {"Co": 2.1, "Ni": 0.84, "Pt": 0.37}, "net_spin_moment_μB_per_formula_unit": 6.98}, "list_of_orders": [{"order": "parallel spins", "energy_meV_per_magnetic_atom": 0}, {"order": "spins opposed in none of the Co–Co pairs at 2.50 Å, none of the Co–Ni2 pairs at 2.55 Å and all of the Ni1–Ni2 pairs at 2.61 Å", "energy_meV_per_magnetic_atom": 100}, {"order": "spins opposed in 1/4 of the Co–Co pairs at 2.50 Å, half of the Co–Ni2 pairs at 2.55 Å and none of the Ni1–Ni2 pairs at 2.61 Å (0.7 μB on Ni)", "energy_meV_per_magnetic_atom": 112}, {"order": "spins opposed in all of the Co–Co pairs at 2.50 Å, all of the Co–Ni2 pairs at 2.55 Å and none of the Ni1–Ni2 pairs at 2.61 Å", "energy_meV_per_magnetic_atom": 119}]}, "structure": {"cell": {"a": 8.092, "b": 3.654, "c": 5.832, "beta": 99.35}, "sites": [["Co", "4i", 0.149, 0, 0.4303], ["Ni", "2a", 0, 0, 0], ["Ni", "4i", 0.2878, 0, 0.855], ["Pt", "4i", 0.4267, 0, 0.2771]], "relaxed_in": "r²SCAN", "starting_structure": "a calculated one from the Alexandria database"}, "ground_state": {"method": "r²SCAN", "program": "dft", "energy_above_hull_meV_per_atom": 20}, "notes_on_the_results": {"notes": ["By their coarse meshes of k-points, the list's energies can be several meV off.", "The polarisation is averaged over about 0.1 eV, and is negative since it favours the minority spin.", "This is the lowest state found from 27 collinear starts. The list's distances and energies, per Co or Ni atom, are from rougher runs with fewer k-points, on the structure relaxed from parallel spins. With the two compared states relaxed and with the full k-points, the best other state lies 96 meV per Co or Ni atom higher. The list leaves out further states, from +133 up."]}}